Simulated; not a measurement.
{"fragment": "Si", "formula": "Si", "face": "HfSi(210)", "about": "Part of a network of reactions for the thermal atomic layer deposition of HfSi on itself. The slab was cut from the crystal at rev-vdW-DF2's lattice (a = 6.878, b = 3.778, c = 5.234 Å), and is 6.0 Å thick, with its lowest 42% of atoms held and Si outermost. In rev-vdW-DF2 it had the lowest surface energy of 39 endings of 9 low-index faces that aren't polar, each in its smallest cell, at chemical potentials midway between those of the film's equilibria with its two neighbouring solids. In rev-vdW-DF2's tests of this slab with Cl, CO and an adatom, a finer k-mesh than the energies' moved an energy of adsorption by up to 0.004 eV (0.2%), a wider cell (where the site was the same) by 0.009 eV (0.5%), and more held layers by 0.07 eV (4.1%), where the percentages are of those energies' mean size.", "method": "Plane-wave PAW DFT. rev-vdW-DF2 made the structures and vibrations, from starts that learned potentials proposed, and r²SCAN+rVV10, optB88-vdW and RPBE are single points on those structures. optB88-vdW is close kin to rev-vdW-DF2, so their agreement shows little, and RPBE has no dispersion, so it binds large fragments too weakly. A star marks what is adsorbed. Each fragment is alone in its cell on a clean face, where a film that grows is crowded and rough. Energies are electronic, with no zero-point energy unless they say so. The slab is Hf24Si24, with its lowest 20 atoms held, in a cell of 1.07 nm² by 20 Å, with a dipole correction. Its k-mesh is 2×2 shifted for structures and 3×3 for energies, which are extrapolated from a Gaussian smearing of 0.2 eV. Each energy had a search for lower electronic states. rev-vdW-DF2's also tested for a magnet, and the other methods have spin only where it found one. Free molecules and solids were relaxed in rev-vdW-DF2 too, in cells and meshes of their own, and each method has one cutoff for them and the slab. Atoms count as bonded within 1.22 times the sum of their covalent radii plus 0.1 Å, and hollows of different stacking aren't told apart. Wavenumbers are with the slab held still, so by the reduced mass the stretch of a bond to one of its atoms is too low, by up to about half where that atom is much the lighter.", "search": "The learned potential PET-MAD relaxed 32 starts, which were made by docking it at random sites. Another learned potential relaxed 48 more starts. DFT relaxed 2 of the proposed structures.", "known_errors": ["Against 9 binding energies of H, O and small molecules on Ru, Rh and Ir, derived from measurements, the mean absolute error was 0.33 eV (29% of the mean size) in rev-vdW-DF2, 0.49 (43%) in r²SCAN+rVV10, 0.33 (29%) in optB88-vdW and 0.29 (25%) in RPBE. In rev-vdW-DF2, all of them were too strong. RPBE's error is mostly that of NH₃ and two alkanes, which it binds too weakly or not at all. In rev-vdW-DF2, 7 differences between them of over 0.2 eV (0.61 on average) were 25% off, and 100% had the right sign. So rev-vdW-DF2 missed our pass mark (0.2 eV and 25%, with differences under 50% off and 85% right in sign). Trends between faces are barely tested. No measured case had a halogen, a precursor or a large ligand, or was on Mo or a compound.", "No measured case had B, Si, P, a bare cluster or a C–C scission, and the error in an energy of formation grows with each atom.", "A random 75 early fragments were searched again, about three times as hard and from another seed. In rev-vdW-DF2 that found a state over 0.1 eV lower (3% of a mean formation energy) in 6 of them, by at most 0.8 eV. The larger ones among them had had about 50 to 65 starts on PET-MAD, where later ones have 112."], "formation_energy_eV": {"reaction": "SiH4(g) → Si* + 2 H2(g)", "rev-vdW-DF2": -0.09, "r²SCAN+rVV10": 0.0, "optB88-vdW": 0.05, "RPBE": 0.17, "range": "0.26 eV, of values near zero (0.14 eV without RPBE)", "signs": "differ"}, "in_rev-vdW-DF2": {"bonded": "Si to 3 Hf and 2 Si", "bonds_to_the_slab_Å": {"Si1–Si(s)": [2.3, 2.74], "Si1–Hf(s)": [2.93, 2.93, 3.02]}, "bader_charge_e": -0.36, "work_function_eV": {"clean": 4.4, "with_it": 4.52}, "d_band_centre_of_the_bonded_atoms_when_clean_eV": 1.41, "largest_move_of_a_slab_atom_Å": 0.48, "wavenumbers_cm-1": "117 154 323", "poses_and_their_eV_above_it_on_the_structures_mesh": [["Si to 3 Hf and 2 Si", 0.0], ["Si to 2 Hf and 1 Si", 0.41]], "structure_Å": "Si1 0.00 0.00 1.08; Si(s) -0.41 -0.11 -1.18; Hf(s) 2.04 1.10 -0.84; Hf(s) 1.42 -2.10 -0.38; Hf(s) -0.90 2.39 -0.35; Si(s) -1.30 -2.17 0.04"}, "run_times": ["a search for a fragment's poses with the learned potential PET-MAD (49 atoms): 85 s on 16 vCPUs (Intel Xeon).", "relaxations with a learned potential, and not DFT (49 atoms): 4 s on one shared H100.", "rev-vdW-DF2 relaxation of a slab, 3 runs (48 to 49 atoms): 23 to 73 s each on 16 vCPUs (AMD EPYC, Intel Xeon).", "rev-vdW-DF2 single point on a slab, with a search for lower electronic states, 3 runs (48 to 49 atoms): 19 to 487 s each on 16 vCPUs (AMD EPYC, Intel Xeon).", "r²SCAN+rVV10 single point on a slab, with a search for lower electronic states, 2 runs (48 to 49 atoms): 83 to 219 s each on 16 vCPUs (AMD EPYC, Intel Xeon).", "optB88-vdW single point on a slab, with a search for lower electronic states, 2 runs (48 to 49 atoms): 32 to 36 s each on 16 vCPUs (AMD EPYC, Intel Xeon).", "RPBE single point on a slab, with a search for lower electronic states, 2 runs (48 to 49 atoms): 18 to 28 s each on 16 vCPUs (AMD EPYC).", "rev-vdW-DF2 force constants of an adsorbate by finite differences in the DFT code (49 atoms): 87 s on 16 vCPUs (Intel Xeon)."]}